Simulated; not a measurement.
{"formula": "Na2RuCl6", "space_group": "P2_1/c", "property": "band gap", "method": {"name": "HSE06, without phonons or spin–orbit coupling", "program": "dft", "known_error": "In our one test on a magnet of a 4d or 5d metal HSE06's gap was about 2 eV wider than the measured one, and in 44 magnetic insulators of 3d metals it missed by 0.7 eV on average."}, "notes": ["Whether the gap is direct is judged in the zone of the magnetic cell, which is twice as large as the crystal's primitive cell and folds its bands.", "The remaining notes are on the crystal's structure and ground state.", "r²SCAN can choose the wrong magnetic order, or give one to a crystal that really has none."], "caution": "The crystal's structure or ground state is in some doubt; see the notes after the results.", "values": {"band_gap_eV": 1.92, "gap_type": "direct", "least_direct_gap_eV": 1.92}, "structure": {"cell": {"a": 6.547, "b": 6.86, "c": 11.172, "beta": 122.4}, "sites": [["Na", "4e", 0.3054, 0.1004, 0.7717], ["Ru", "2a", 0, 0, 0], ["Cl", "4e", 0.1081, 0.0268, 0.2361], ["Cl", "4e", 0.2205, 0.713, 0.0552], ["Cl", "4e", 0.3461, 0.1828, 0.0566]], "relaxed_in": "r²SCAN", "starting_structure": "a calculated one from the Alexandria database"}, "ground_state": {"method": "r²SCAN", "program": "dft", "energy_above_hull_meV_per_atom": 0, "band_gap_eV": 0.51, "magnetic_order": "antiferromagnetic", "kind_of_order_is_decided_in_this_method": false}, "notes_on_the_results": {"notes": ["The remaining notes are on the crystal's structure and ground state.", "The magnetic order is undecided, since the lowest states are too close to rank with confidence.", "The gap depends on the order: in r²SCAN and on the same k-points, another state, with a net moment of 2.0 μB per formula unit, has a gap that is 0.11 eV narrower.", "The ground state leaves out spin–orbit coupling, which is strong on Ru, and can change or remove the moments, and with them the order and any gap."]}, "run_times": {"this_property": ["HSE06 single point with band energies (36 atoms, 12 k-points, bands at 8 k-points, spin-polarised): 2.3 min on 32 vCPUs (AMD EPYC)."]}}